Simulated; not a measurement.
{"formula": "MgNi14Ir", "space_group": "Amm2", "property": "Bader charges", "method": {"name": "r²SCAN, with Bader's analysis of the density", "program": "our DFT code", "known_error": "In our tests on over 100 crystals, our DFT code's and VASP's mean charges of an element differed by 0.01 e in the median, and by about 0.3 e at most, in perchlorates, where our DFT code's match a calculation with all the electrons."}, "notes": ["Sites are numbered by element in the order of the structure's list, and are given only where an element's atoms differ by 0.05 e or more.", "A Bader charge is not an oxidation state: in a salt it's usually smaller, and in an alloy it also counts how the atoms share the space.", "Our own script averages the atoms' charges, and gives any maximum of the density on a bond between two like atoms of a non-metal or metalloid to those atoms.", "Electrons between the atoms, as in an electride, count as an atom's unless the density has a maximum there.", "The values leave out spin–orbit coupling.", "The remaining notes are on the crystal's structure and ground state.", "r²SCAN can give a metal moments that are too large, or that the real one lacks, and can choose the wrong order."], "structure": {"cell": {"a": 8.175, "b": 5.018, "c": 8.669}, "sites": [["Mg", "2a", 0, 0, 0], ["Ni", "2b", 0.5, 0, 0.1671], ["Ni", "2b", 0.5, 0, 0.666], ["Ni", "4c", 0.251, 0, 0.332], ["Ni", "4c", 0.257, 0, 0.832], ["Ni", "4d", 0, 0.2498, 0.2497], ["Ni", "4e", 0.5, 0.2478, 0.415], ["Ni", "8f", 0.2578, 0.2489, 0.5844], ["Ir", "2a", 0, 0, 0.4998]], "relaxed_in": "r²SCAN", "starting_structure": "a calculated one from the Alexandria database"}, "values": {"mean_charges_e": {"Mg": 1.6, "Ni": -0.05, "Ir": -0.93}, "charges_of_unlike_sites_e": {"Ni1": -0.04, "Ni2": 0.02, "Ni3": 0.05, "Ni4": -0.06, "Ni5": -0.17, "Ni6": -0.02, "Ni7": -0.06}, "mean_basin_volumes_Å3": {"Mg": 4.5, "Ni": 11.1, "Ir": 17.5}}, "ground_state": {"method": "r²SCAN", "program": "our DFT code", "energy_above_hull_meV_per_atom": 71, "magnetic_order": "ferromagnetic"}, "run_times": {"this_property": ["Our DFT code, r²SCAN single point with Bader charges (16 atoms, 1,200 k-points, spin-polarised): 9.2 min on 16 vCPUs (Intel Xeon)."]}}